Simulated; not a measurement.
{"formula": "CdZnSe2", "space_group": "I-42d", "property": "dielectric response", "method": {"name": "r²SCAN perturbation theory for the field, and r²SCAN+rVV10 finite displacements for the vibrations, at 0 K", "program": "dft", "known_error": "In our tests against measurements, in r²SCAN, electronic permittivities of main-group and closed-shell compounds were typically 4% too high (65 crystals), and static ones under 20 were 4% off (85, mostly measured at room temperature)."}, "notes": ["In our tests on crystals that have gaps under 1.5 eV and no Pb or Bi, the electronic permittivity was up to 40% off.", "The indices and the reflectance, at normal incidence, hold well below the gap and above the vibrations, and the polarisability is by Clausius and Mossotti's relation. A single permittivity is a mean over directions, and the single index and the reflectance follow from the mean electronic permittivity. The principal indices are listed lowest first, and the birefringence is their spread.", "Tensors have x along a and y in the plane of a and b, and a Born tensor is that of the atom at its site's listed position, with a row for each direction of the field.", "The listed frequencies are harmonic, at Γ and transverse, with each degenerate set given once. Stability away from Γ wasn't calculated.", "The static permittivity is for a cell that keeps its shape, so it leaves out any part from a piezoelectric strain.", "The remaining notes are on the crystal's structure and ground state.", "The gap in r²SCAN+rVV10 is typically 20 to 30% too narrow, by our tests."], "caution": "Some of these results are doubtful; see the notes after them.", "values": {"static_permittivity": 9.72, "electronic_permittivity": 6.49, "ionic_permittivity": 3.24, "refractive_index": 2.55, "principal_refractive_indices": [2.531, 2.554, 2.554], "birefringence": 0.023, "reflectance_below_the_gap": 0.19, "electronic_polarisability_Å3_per_formula_unit": 15.6, "static_permittivity_tensor": [[9.74, 0, 0], [0, 9.74, 0], [0, 0, 9.69]], "electronic_permittivity_tensor": [[6.53, 0, 0], [0, 6.53, 0], [0, 0, 6.41]], "born_charges_e": [{"site": "Cd", "mean": 2.21, "tensor": [[2.26, -0.05, 0], [0.05, 2.26, 0], [0, 0, 2.12]]}, {"site": "Zn", "mean": 2.09, "tensor": [[2.06, 0.05, 0], [-0.05, 2.06, 0], [0, 0, 2.15]]}, {"site": "Se", "mean": -2.15, "tensor": [[-2.15, 0, 0], [0, -2.17, 0.16], [0, 0.11, -2.13]]}], "infrared_active_frequencies_cm-1": [49, 63, 79, 153, 177, 184, 198, 211, 220], "permittivity_that_each_adds": [0.0, 0.05, 0.05, 0.27, 0.83, 0.87, 0.8, 0.15, 0.22], "other_optical_frequencies_cm-1": [62, 170, 173, 176, 190, 214], "highest_polar_longitudinal_frequency_cm-1": 240}, "structure": {"cell": {"a": 5.895, "c": 11.604}, "sites": [["Cd", "4a", 0, 0, 0], ["Zn", "4b", 0, 0, 0.5], ["Se", "8d", 0.278, 0.25, 0.125]], "relaxed_in": "r²SCAN+rVV10", "starting_structure": "a calculated one from the Alexandria database"}, "ground_state": {"method": "r²SCAN+rVV10", "program": "dft", "energy_above_hull_meV_per_atom": 4, "magnetic_order": "none"}, "notes_on_the_results": {"notes": ["The least direct gap is only 1.36 eV in r²SCAN, whose gaps are usually too narrow, so the electronic permittivity and the figures that follow from it may be too large. In our tests r²SCAN's ε∞ was 7% above measurement in GaAs, but 29% in Cu₂O, whose band edge has d states.", "Of the 3.24 that the ions add to the mean permittivity, 0.87 comes from the vibration at 184 cm⁻¹ (kinetic energy 62% Se and 30% Cd), 0.83 from that at 177 cm⁻¹ (63% Se, 26% Cd and 11% Zn) and 0.80 from that at 198 cm⁻¹ (51% Se and 43% Zn). The lowest vibration that adds 0.1 or more is at 153 cm⁻¹ (52% Cd, 36% Zn and 12% Se), and adds 0.27. The polar vibrations' mean frequency, weighted by what each adds and taken over inverse squares, is 185 cm⁻¹. That leaves out those under 153 cm⁻¹, which together add only 0.10.", "The lowest optical vibration's kinetic energy is 58% Cd, 31% Se and 11% Zn, and the highest one's 63% Se and 36% Zn."]}, "run_times": {"this_property": ["r²SCAN+rVV10 finite-difference Γ-point phonons with their ground state (8 atoms, 147 k-points): 49 s on 16 vCPUs (AMD EPYC).", "r²SCAN DFPT permittivity and Born charges with their ground state (8 atoms, 147 k-points, 147-point k-mesh for the density and further k-points of its own for the field's response): 32 s on 16 vCPUs (AMD EPYC).", "Together these used 22 vCPU-minutes."]}}